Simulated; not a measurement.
{"formula": "RbAuGeSe3", "space_group": "C2/m", "property": "electric field gradients and quadrupole couplings", "method": {"name": "r²SCAN+rVV10", "program": "dft", "known_error": "These runs use's own PAW data, which differ from the ground state's."}, "notes": ["The gradients are for atoms at rest. Vzz is the tensor's principal value of largest size. A coupling is the size of eQVzz/h, for the isotope's tabulated quadrupole moment Q (Stone, IAEA, INDC(NDS)-0833, 2021). A site's number counts its element's sites in the structure's order.", "Spin–orbit coupling is left out, which can move the gradients at and beside Au. In our tests it moved some heavy elements' by next to nothing, and Bi's in Bi₂Se₃ by over half.", "The remaining notes are on the crystal's structure and ground state.", "The gap in r²SCAN+rVV10 is typically 20 to 30% too narrow, by our tests."], "caution": "Some of these results are doubtful; see the notes after them.", "values": {"sites": {"Rb": {"Vzz_1e21_V_per_m2": 3.63, "asymmetry": 0.05, "isotope": "87Rb", "quadrupole_coupling_size_MHz": 11.7, "highest_NQR_line_MHz": 5.86}, "Au": {"Vzz_1e21_V_per_m2": -51.0, "asymmetry": 0.03, "Vzz_axis": "towards a neighbouring Se", "isotope": "197Au", "quadrupole_coupling_size_MHz": 674, "highest_NQR_line_MHz": 337}, "Ge": {"Vzz_1e21_V_per_m2": 5.48, "asymmetry": 0.96, "isotope": "73Ge", "quadrupole_coupling_size_MHz": 26.0, "highest_NQR_line_MHz": 3.98}, "Se1": {"Vzz_1e21_V_per_m2": -38.4, "asymmetry": 0.32}, "Se2": {"Vzz_1e21_V_per_m2": -33.0, "asymmetry": 0.83}}}, "structure": {"cell": {"a": 13.469, "b": 7.494, "c": 7.622, "beta": 108.54}, "sites": [["Rb", "4i", 0.1471, 0, 0.7394], ["Au", "4g", 0, 0.2184, 0], ["Ge", "4i", 0.4236, 0, 0.6193], ["Se", "4i", 0.3892, 0, 0.2887], ["Se", "8j", 0.1372, 0.2311, 0.2955]], "relaxed_in": "r²SCAN+rVV10", "starting_structure": "a calculated one from the Alexandria database"}, "ground_state": {"method": "r²SCAN+rVV10", "program": "dft", "energy_above_hull_meV_per_atom": 14, "magnetic_order": "none"}, "notes_on_the_results": {"notes": ["By Löwdin's projections in the DFT code, Au's d orbitals hold 9.72 electrons, and dxy + dx²−y² − (dxz + dyz)/2 − dz² is +0.22, with z along the axis of Vzz. These counts move charge from anions to cations, so they compare only between sites with like neighbours, and to about 0.03 electron. A positive imbalance makes Vzz more positive, but uneven p orbitals, which aren't counted, often outweigh it.", "The gradient at Au is less sure than the known error says. Those of linear gold(I) were 11 to 38% too small, and those of square-planar gold(III) up to 1.9 mm/s off, most of all where the measured one is near zero.", "Where the asymmetry is near 1, Vzz's sign and axis say little."]}, "run_times": {"this_property": ["r²SCAN+rVV10 single point with electric field gradients (12 atoms, 100 k-points): 40 s on 4 vCPUs (Intel Xeon).", "r²SCAN+rVV10 single point (12 atoms, 100 k-points): 15 s on 16 vCPUs (Intel Xeon).", "Together these used 6.7 vCPU-minutes."]}}